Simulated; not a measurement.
{"formula": "GaPSe4", "space_group": "C2/c", "property": "effective masses", "method": {"name": "r²SCAN+rVV10 without spin–orbit coupling or phonons, as the bare bands' conductivity masses, averaged over each edge's carriers at 300 K", "program": "The DFT code and BoltzTraP2 26.3.1", "known_error": "In our tests against HSE06 with spin–orbit coupling, r²SCAN's mean masses were 8% off for the electrons of 12 semiconductors and 13% off for the holes of nine, which were mostly too light."}, "notes": ["A carrier's mass is the harmonic mean over directions.", "The distance to the next band is the least at one k-point, among the states within 0.1 eV of the edge.", "Coordinates of k are in the reciprocal axes of the conventional cell.", "The remaining notes are on the crystal's structure and ground state.", "The gap in r²SCAN+rVV10 is typically 20 to 30% too narrow, by our tests."], "values": {"electron_mass_mₑ": 0.64, "electron_masses_by_direction_mₑ": {"along [10−1]": 0.46, "along b": 0.78, "along [101]": 0.81}, "electron_density_of_states_mass_mₑ": 0.65, "effective_density_of_conduction_states_at_300_K_per_cm3": 1.3e+19, "conduction_bottom_at": "zone-boundary point k = (1, 0, 0)", "distance_to_the_next_conduction_band_eV": 0.83, "hole_mass_mₑ": 2.7, "hole_masses_by_direction_mₑ": {"at 10° from the normal to the bc plane": 2.3, "at 10° from c": 2.7, "along b": 3.3}, "hole_density_of_states_mass_mₑ": 3.9, "effective_density_of_valence_states_at_300_K_per_cm3": 1.9e+20, "valence_top_at": "near k = (0.67, 0, −0.3)", "distance_to_the_next_valence_band_eV": 0.0}, "structure": {"cell": {"a": 11.02, "b": 6.049, "c": 11.066, "beta": 114.91}, "sites": [["Ga", "4e", 0, 0.0684, 0.25], ["P", "4e", 0, 0.5678, 0.25], ["Se", "8f", 0.0463, 0.2049, 0.9222], ["Se", "8f", 0.1731, 0.3423, 0.2954]], "relaxed_in": "r²SCAN+rVV10", "starting_structure": "a calculated one from the Open Quantum Materials Database"}, "ground_state": {"method": "r²SCAN+rVV10", "program": "dft", "energy_above_hull_meV_per_atom": 36, "magnetic_order": "none"}, "notes_on_the_results": {"notes": ["The remaining notes are on the crystal's structure and ground state.", "The crystal's relaxation began in space group P-1 with 12 atoms in the primitive cell, and ended within 0.03 Å of the higher symmetry of space group C2/c.", "The crystal lies 36 meV per atom above another structure of this formula, one built by analogy with a form of GaPS₄, in space group P2_1/c."]}, "run_times": {"this_property": ["r²SCAN+rVV10 single point with band energies, 5 runs (12 atoms, 32 k-points): from 9 s (bands at 86 k-points) to 20 s (bands at 320 k-points) on 16 vCPUs (AMD EPYC), summing to 63 s.", "r²SCAN+rVV10 single point with band energies (12 atoms, 32 k-points, bands at 1 k-point): 19 s on 4 vCPUs (Intel Xeon).", "BoltzTraP2, band interpolation and Boltzmann transport (12 atoms, 4 bands, 625 irreducible k-points): 7 s on 4 vCPUs (AMD EPYC).", "Together these used 19 vCPU-minutes."]}}